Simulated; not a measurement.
{"formula": "Ba3Cu2Al9", "space_group": "Immm", "property": "relaxed structure and formation energy", "method": {"name": "r²SCAN", "program": "dft", "known_error": "On alloys and other crystals with few anions or none in our tests, it missed measured formation enthalpies by 0.05 eV per atom and volumes by 1.5% on average. Its competing phases and elements may have used any of our builds. Put on one zero, their energies agreed within 0.13 meV per atom in nine of ten, but about one magnetic run in fifty ended in another state."}, "notes": ["A learned potential took the relaxation's first steps, and DFT finished it. No distortion of lower symmetry was looked for, except any that an order of spins or orbitals brings, so the crystal may be unstable against one.", "The hull is built from a list of measured and predicted phases of these elements, in the same method. Most of those were relaxed by a learned potential and then loosely by DFT, which in a few left the potential's cell as it was.", "In our tests the cohesive energies of 22 transition metals missed by 0.4 eV per atom on average, and a compound carries its elements' errors in proportion.", "The states at the Fermi level are averaged over about 0.1 eV.", "A label such as Ba1 counts that element's sites, in the structure's order.", "The formation energy is relative to bcc Ba, fcc Cu and fcc Al.", "Our list of phases has no other structure of this formula, so none was compared."], "structure": {"cell": {"a": 4.318, "b": 12.033, "c": 12.625}, "sites": [["Ba", "2a", 0, 0, 0], ["Ba", "4i", 0, 0, 0.2916], ["Cu", "4h", 0, 0.2131, 0.5], ["Al", "2d", 0.5, 0, 0.5], ["Al", "8l", 0, 0.303, 0.1061], ["Al", "8l", 0, 0.3051, 0.3193]], "relaxed_in": "r²SCAN", "before_relaxation": {"source": "a calculated one from the Alexandria database", "space_group": "Immm", "cell": {"a": 4.359, "b": 11.935, "c": 12.72}, "sites": [["Ba", "2a", 0, 0, 0], ["Ba", "4i", 0, 0, 0.2942], ["Cu", "4h", 0, 0.2126, 0.5], ["Al", "2d", 0.5, 0, 0.5], ["Al", "8l", 0, 0.3003, 0.1069], ["Al", "8l", 0, 0.3083, 0.3194]]}}, "values": {"formation_energy_eV_per_atom": -0.211, "energy_above_hull_meV_per_atom": 96, "cohesive_energy_eV_per_atom": 3.51, "band_gap_eV": 0.0, "states_at_fermi_level_per_eV_per_atom": 0.27, "unenhanced_sommerfeld_coefficient_mJ_per_K2_per_mol_of_atoms": 0.64, "density_g_per_cm3": 3.96, "volume_Å3_per_atom": 23.43, "magnetic_order": "none", "dimensions_of_bonding": 3, "is_polar": false, "nearest_neighbours_Å": {"Cu–Al": 2.54, "Al–Al": 2.68, "Ba–Al": 3.4, "Ba–Ba": 3.68}, "neighbours": {"Ba1": "4 Ba (2 at 3.68 and 2 at 4.32 Å), 12 Al (4 at 3.88 and 8 at 3.92 Å) and 4 Cu at 4.07 Å", "Ba2": "12 Al at 3.40 to 3.69 Å, 2 Cu at 3.67 Å and 1 Ba at 3.68 Å", "Cu": "8 Al (2 at 2.54, 4 at 2.55 and 2 at 3.35 Å) and 4 Ba (2 at 3.67 and 2 at 4.07 Å)", "Al1": "4 Al at 2.72 Å, 4 Cu at 3.35 Å and 4 Ba at 3.40 Å", "Al2": "2 Cu at 2.55 Å, 5 Al (1 at 2.68, 3 at 2.69 and 1 at 2.72 Å) and 3 Ba (2 at 3.46 and 1 at 3.88 Å)", "Al3": "1 Cu at 2.54 Å, 5 Al (3 at 2.69 and 2 at 3.08 Å) and 5 Ba (2 at 3.48, 1 at 3.69 and 2 at 3.92 Å)"}, "lowest_mixture_of_other_formulas": [{"formula": "BaCu2Al3", "space_group": "Cmcm", "share_of_atoms": 0.429, "formation_energy_eV_per_atom": -0.336, "structure_is_from": "OQMD"}, {"formula": "BaAl4", "space_group": "I4/mmm", "share_of_atoms": 0.373, "formation_energy_eV_per_atom": -0.28, "structure_is_from": "the Materials Project"}, {"formula": "Ba21Al40", "space_group": "P31m", "share_of_atoms": 0.198, "formation_energy_eV_per_atom": -0.298, "structure_is_from": "the Materials Project"}], "energy_above_that_mixture_meV_per_atom": 96}, "notes_on_the_results": {"notes": ["No moments survive from a start with parallel spins."]}, "run_times": {"relaxation_and_ground_state": ["The learned potential PET-MAD, first guess at the structure, which DFT may not use (14 atoms): 14 s on 4 vCPUs (AMD EPYC).", "r²SCAN single point, 3 runs (14 atoms): from 12 s (96 k-points, light settings) to 22 s (96 k-points, spin-polarised, light settings) on 4 vCPUs (Intel Xeon), summing to 50 s.", "r²SCAN single point (14 atoms, 288 k-points): 12 s on 16 vCPUs (Intel Xeon).", "r²SCAN relaxation, 2 runs (14 atoms): 17 s (135 k-points, 5 steps) and 21 s (288 k-points, 4 steps) on 16 vCPUs (Intel Xeon).", "r²SCAN single point with band energies (14 atoms, 160 k-points, bands at 114 k-points): 24 s on 16 vCPUs (AMD EPYC).", "Together these used 24 vCPU-minutes."]}}